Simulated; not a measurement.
{"formula": "V2MnRu5", "space_group": "I4/mmm", "property": "magnetic ground state among collinear orders", "method": {"name": "r²SCAN", "program": "dft", "known_error": "On metals of V to Ni other than oxides and halides in our tests, it told rightly whether a magnet has a net moment or is an antiferromagnet in 82 of 96, made strong magnets' net moments 14% too large on average, and gave moments to 13 of 22 that have no magnetic order. Its competing phases and elements may have used any of our builds. Put on one zero, their energies agreed within 0.13 meV per atom in nine of ten, but about one magnetic run in fifty ended in another state."}, "notes": ["The moments are spins alone, and a site's is that within a sphere whose radius is about 0.4 of its atom's shortest bond.", "A label such as Ru1 counts that element's sites, in the structure's order.", "Moments that are too large can reverse the polarisation's sign, as they do in iron.", "In our tests r²SCAN made most magnetic metals' net moments too large, a few by over half. A weak moment can be several times too large, and even a large one may not be real."], "caution": "Some of these results are doubtful; see the notes after them.", "structure": {"cell": {"a": 5.405, "c": 7.356}, "sites": [["V", "4c", 0, 0.5, 0], ["Mn", "2a", 0, 0, 0], ["Ru", "2b", 0, 0, 0.5], ["Ru", "8f", 0.25, 0.25, 0.25]], "relaxed_in": "r²SCAN", "starting_structure": "a calculated one from the Alexandria database"}, "values": {"magnetic_order": "ferrimagnetic", "kind_of_order_is_decided_in_this_method": false, "net_moment_μB_per_formula_unit": 3.07, "magnetisation_T": 0.33, "site_moments_μB": {"V": -0.47, "Mn": 3.27, "Ru1": 0.34, "Ru2": 0.1}, "spin_polarisation_at_fermi_level_percent": -14, "list_of_orders": [{"order": "parallel spins on Mn with V opposed", "energy_meV_per_magnetic_atom": 0}, {"order": "spins opposed in 1/4 of the Mn–Mn pairs at 5.31 Å, half at 5.40 Å and none at 7.38 Å", "energy_meV_per_magnetic_atom": 17.2}, {"order": "spins opposed in half of the Mn–Mn pairs at 5.31 Å, all at 5.40 Å and none at 7.38 Å", "energy_meV_per_magnetic_atom": 22}, {"order": "spins opposed in half of the Mn–Mn pairs at 5.31 Å, all at 5.40 Å and all at 7.38 Å", "energy_meV_per_magnetic_atom": 27}, {"order": "spins opposed in all of the Mn–Mn pairs at 5.31 Å, none at 5.40 Å and none at 7.38 Å", "energy_meV_per_magnetic_atom": 165}]}, "ground_state": {"method": "r²SCAN", "program": "dft", "energy_above_hull_meV_per_atom": 158}, "notes_on_the_results": {"notes": ["By their coarse meshes of k-points, the list's energies can be several meV off.", "The polarisation is averaged over about 0.1 eV, and is negative since it favours the minority spin.", "The magnetic order is undecided, since the lowest states are too close to rank with confidence. One of them has opposed spins and no net moment, and the values are for another.", "No state is clearly lower than this one, of those found from eight collinear starts. The list's distances and energies, per Mn, are from rougher runs with fewer k-points, on the structure relaxed from parallel spins. With the two compared states relaxed and with the full k-points, the best other state (spins opposed in half of the pairs at 5.31 Å, all at 5.40 Å and none at 7.38 Å) lies 0.1 meV per Mn lower. That is so slight that the state that parallel spins led to is shown by convention. The list leaves out further states, from +54 up."]}}